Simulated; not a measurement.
{"formula": "La2Pt4CuSn3", "space_group": "P-4m2", "property": "Bader charges", "method": {"name": "r²SCAN, with Bader's analysis of the density", "program": "our DFT code", "known_error": "In our tests on over 100 crystals, our DFT code's and VASP's mean charges of an element differed by 0.01 e in the median, and by about 0.3 e at most, in perchlorates, where our DFT code's match a calculation with all the electrons."}, "notes": ["Sites are numbered by element in the order of the structure's list, and are given only where an element's atoms differ by 0.05 e or more.", "A Bader charge is not an oxidation state: in a salt it's usually smaller, and in an alloy it also counts how the atoms share the space.", "Our own script averages the atoms' charges, and gives any maximum of the density on a bond between two like atoms of a non-metal or metalloid to those atoms.", "Electrons between the atoms, as in an electride, count as an atom's unless the density has a maximum there.", "The values leave out spin–orbit coupling."], "structure": {"cell": {"a": 4.524, "c": 10.635}, "sites": [["La", "2g", 0, 0.5, 0.2601], ["Pt", "1a", 0, 0, 0], ["Pt", "1b", 0.5, 0.5, 0], ["Pt", "2g", 0, 0.5, 0.6247], ["Cu", "1c", 0.5, 0.5, 0.5], ["Sn", "1d", 0, 0, 0.5], ["Sn", "2g", 0, 0.5, 0.8684]], "relaxed_in": "r²SCAN", "starting_structure": "a calculated one from the Alexandria database"}, "values": {"mean_charges_e": {"La": 1.67, "Pt": -1.24, "Cu": 0.09, "Sn": 0.5}, "charges_of_unlike_sites_e": {"Pt1": -1.05, "Pt2": -1.08, "Pt3": -1.41, "Sn1": 0.42, "Sn2": 0.55}, "mean_basin_volumes_Å3": {"La": 22.5, "Pt": 25.1, "Cu": 14.5, "Sn": 19.2}}, "ground_state": {"method": "r²SCAN", "program": "our DFT code", "energy_above_hull_meV_per_atom": 54, "magnetic_order": "none"}, "run_times": {"this_property": ["Our DFT code, r²SCAN single point with Bader charges (10 atoms, 384 k-points): 44 s on 4 vCPUs (AMD EPYC)."]}}